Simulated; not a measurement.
{"series": "on hydroxylated α-Al₂O₃(0001), with 15.3 bridging OH per nm²: MMe₃ binds at O–H and loses Me as CH₄", "what_changes": "the central atom M", "about": "These values are gathered from the members' own records, and the series may have further members that aren't given here. A pair of members is compared in the methods that have both. The methods disagree on it if two put it in opposite orders, each by more than any stated margin, and it's otherwise too close to tell if one is within that margin. Signs are counted likewise. A percentage is null where the mean size is within the margin. Agreement between methods doesn't show that they're right.", "quantities": [{"quantity": "the barrier from the lowest earlier minimum on the surface to the saddle, in eV", "methods_and_checks": ["Plane-wave PAW DFT on slabs in the DFT code, with no zero-point terms. A learned potential proposed the structures, r²SCAN+rVV10 converged them, and any other method is a single point on those. This sort of step missed our check against measurements. Against 4 measured apparent activation energies, of silanes with silica's OH and of water with Al–CH₃, with zero-point terms added, r²SCAN+rVV10 was off by 0.27 eV on average (31% of their mean size), and too low in 2. On the same structures the error was 0.26 eV (30%) in HSE06-D3(BJ), 0.28 eV (33%) in rev-vdW-DF2, 0.48 eV (56%) in RPBE. Of 5 differences over 0.3 eV between those cases, r²SCAN+rVV10 had the right sign in 3, and was off by 0.45 eV (55%) on average. One reference was measured in supercritical CO₂, and one is our slope through two measured rates. No barrier of a metal precursor, or on a nitride, was checked. As a rough test of energies, one molecule's ligand exchanges in r²SCAN+rVV10 released this share of a whole cycle's measured heat, which includes the film's condensation: 72% for Al₂O₃. RPBE has no dispersion term, so can put a state that dispersion binds, as it does a large adsorbed molecule, far too high. The methods' agreement is therefore also counted without it."], "members": [{"member": "Al (monomer)", "r²SCAN+rVV10": 0.84, "HSE06-D3(BJ)": 0.86, "rev-vdW-DF2": 0.83, "RPBE": 1.06, "ωB97M-V": 0.96}, {"member": "Ga", "r²SCAN+rVV10": 1.13, "HSE06-D3(BJ)": 1.18, "rev-vdW-DF2": 1.08, "RPBE": 1.21, "ωB97M-V": 1.29}, {"member": "In", "r²SCAN+rVV10": 1.01, "HSE06-D3(BJ)": 1.11, "rev-vdW-DF2": 1.03, "RPBE": 1.23, "ωB97M-V": 1.19}], "agreement": {"margin": 0.03, "all methods but RPBE": {"on_each_member's_sign": {"agree": 3, "disagree": 0}, "on_each_pair's_order": {"agree": 3, "disagree": 0}}, "all methods": {"on_each_member's_sign": {"agree": 3, "disagree": 0}, "on_each_pair's_order": {"agree": 2, "disagree": 0, "too_close_to_tell": 1}}, "HSE06-D3(BJ) against r²SCAN+rVV10": {"on_each_member's_sign": {"agree": 3, "disagree": 0}, "on_each_pair's_order": {"agree": 3, "disagree": 0}, "mean_difference": 0.0567, "mean_absolute_difference_as_percent_of_the_mean_size": 5.7, "mean_absolute_difference_in_changes_between_members_as_percent_of_their_mean_size": 27.6}, "rev-vdW-DF2 against r²SCAN+rVV10": {"on_each_member's_sign": {"agree": 3, "disagree": 0}, "on_each_pair's_order": {"agree": 3, "disagree": 0}, "mean_difference": -0.0133, "mean_absolute_difference_as_percent_of_the_mean_size": 2.7, "mean_absolute_difference_in_changes_between_members_as_percent_of_their_mean_size": 24.1}, "ωB97M-V against r²SCAN+rVV10": {"on_each_member's_sign": {"agree": 3, "disagree": 0}, "on_each_pair's_order": {"agree": 3, "disagree": 0}, "mean_difference": 0.153, "mean_absolute_difference_as_percent_of_the_mean_size": 15.4, "mean_absolute_difference_in_changes_between_members_as_percent_of_their_mean_size": 20.7}, "RPBE against r²SCAN+rVV10": {"on_each_member's_sign": {"agree": 3, "disagree": 0}, "on_each_pair's_order": {"agree": 2, "disagree": 0, "too_close_to_tell": 1}, "mean_difference": 0.173, "mean_absolute_difference_as_percent_of_the_mean_size": 17.4, "mean_absolute_difference_in_changes_between_members_as_percent_of_their_mean_size": 48.3}}}, {"quantity": "the largest rise on the whole way from the reactants to the products, any desorption included, in eV", "methods_and_checks": ["Plane-wave PAW DFT on slabs in the DFT code, with no zero-point terms. A learned potential proposed the structures, r²SCAN+rVV10 converged them, and any other method is a single point on those. This sort of step missed our check against measurements. Against 4 measured apparent activation energies, of silanes with silica's OH and of water with Al–CH₃, with zero-point terms added, r²SCAN+rVV10 was off by 0.27 eV on average (31% of their mean size), and too low in 2. On the same structures the error was 0.26 eV (30%) in HSE06-D3(BJ), 0.28 eV (33%) in rev-vdW-DF2, 0.48 eV (56%) in RPBE. Of 5 differences over 0.3 eV between those cases, r²SCAN+rVV10 had the right sign in 3, and was off by 0.45 eV (55%) on average. One reference was measured in supercritical CO₂, and one is our slope through two measured rates. No barrier of a metal precursor, or on a nitride, was checked. As a rough test of energies, one molecule's ligand exchanges in r²SCAN+rVV10 released this share of a whole cycle's measured heat, which includes the film's condensation: 72% for Al₂O₃. RPBE has no dispersion term, so can put a state that dispersion binds, as it does a large adsorbed molecule, far too high. The methods' agreement is therefore also counted without it."], "members": [{"member": "Al (monomer)", "r²SCAN+rVV10": 0.84, "HSE06-D3(BJ)": 0.86, "rev-vdW-DF2": 0.83, "RPBE": 1.06, "ωB97M-V": 0.96}, {"member": "Ga", "r²SCAN+rVV10": 1.13, "HSE06-D3(BJ)": 1.18, "rev-vdW-DF2": 1.08, "RPBE": 1.32, "ωB97M-V": 1.29}, {"member": "In", "r²SCAN+rVV10": 1.01, "HSE06-D3(BJ)": 1.11, "rev-vdW-DF2": 1.03, "RPBE": 1.23, "ωB97M-V": 1.19}], "agreement": {"margin": 0.03, "all methods but RPBE": {"on_each_member's_sign": {"agree": 3, "disagree": 0}, "on_each_pair's_order": {"agree": 3, "disagree": 0}}, "all methods": {"on_each_member's_sign": {"agree": 3, "disagree": 0}, "on_each_pair's_order": {"agree": 3, "disagree": 0}}, "HSE06-D3(BJ) against r²SCAN+rVV10": {"on_each_member's_sign": {"agree": 3, "disagree": 0}, "on_each_pair's_order": {"agree": 3, "disagree": 0}, "mean_difference": 0.0567, "mean_absolute_difference_as_percent_of_the_mean_size": 5.7, "mean_absolute_difference_in_changes_between_members_as_percent_of_their_mean_size": 27.6}, "rev-vdW-DF2 against r²SCAN+rVV10": {"on_each_member's_sign": {"agree": 3, "disagree": 0}, "on_each_pair's_order": {"agree": 3, "disagree": 0}, "mean_difference": -0.0133, "mean_absolute_difference_as_percent_of_the_mean_size": 2.7, "mean_absolute_difference_in_changes_between_members_as_percent_of_their_mean_size": 24.1}, "ωB97M-V against r²SCAN+rVV10": {"on_each_member's_sign": {"agree": 3, "disagree": 0}, "on_each_pair's_order": {"agree": 3, "disagree": 0}, "mean_difference": 0.153, "mean_absolute_difference_as_percent_of_the_mean_size": 15.4, "mean_absolute_difference_in_changes_between_members_as_percent_of_their_mean_size": 20.7}, "RPBE against r²SCAN+rVV10": {"on_each_member's_sign": {"agree": 3, "disagree": 0}, "on_each_pair's_order": {"agree": 3, "disagree": 0}, "mean_difference": 0.21, "mean_absolute_difference_as_percent_of_the_mean_size": 21.1, "mean_absolute_difference_in_changes_between_members_as_percent_of_their_mean_size": 10.3}}}, {"quantity": "the saddle's energy from the gas, in eV", "methods_and_checks": ["Plane-wave PAW DFT on slabs in the DFT code, with no zero-point terms. A learned potential proposed the structures, r²SCAN+rVV10 converged them, and any other method is a single point on those. This sort of step missed our check against measurements. Against 4 measured apparent activation energies, of silanes with silica's OH and of water with Al–CH₃, with zero-point terms added, r²SCAN+rVV10 was off by 0.27 eV on average (31% of their mean size), and too low in 2. On the same structures the error was 0.26 eV (30%) in HSE06-D3(BJ), 0.28 eV (33%) in rev-vdW-DF2, 0.48 eV (56%) in RPBE. Of 5 differences over 0.3 eV between those cases, r²SCAN+rVV10 had the right sign in 3, and was off by 0.45 eV (55%) on average. One reference was measured in supercritical CO₂, and one is our slope through two measured rates. No barrier of a metal precursor, or on a nitride, was checked. As a rough test of energies, one molecule's ligand exchanges in r²SCAN+rVV10 released this share of a whole cycle's measured heat, which includes the film's condensation: 72% for Al₂O₃. RPBE has no dispersion term, so can put a state that dispersion binds, as it does a large adsorbed molecule, far too high. The methods' agreement is therefore also counted without it."], "members": [{"member": "Al (monomer)", "r²SCAN+rVV10": -0.88, "HSE06-D3(BJ)": -0.92, "rev-vdW-DF2": -0.66, "RPBE": 0.67, "ωB97M-V": -0.75}, {"member": "Ga", "r²SCAN+rVV10": -0.08, "HSE06-D3(BJ)": -0.06, "rev-vdW-DF2": 0.09, "RPBE": 1.32, "ωB97M-V": 0.1}, {"member": "In", "r²SCAN+rVV10": -0.28, "HSE06-D3(BJ)": -0.24, "rev-vdW-DF2": -0.03, "RPBE": 1.26, "ωB97M-V": -0.1}], "agreement": {"margin": 0.03, "all methods but RPBE": {"on_each_member's_sign": {"agree": 1, "disagree": 1, "too_close_to_tell": 1}, "on_each_pair's_order": {"agree": 3, "disagree": 0}}, "all methods": {"on_each_member's_sign": {"agree": 0, "disagree": 3}, "on_each_pair's_order": {"agree": 3, "disagree": 0}}, "HSE06-D3(BJ) against r²SCAN+rVV10": {"on_each_member's_sign": {"agree": 3, "disagree": 0}, "on_each_pair's_order": {"agree": 3, "disagree": 0}, "mean_difference": 0.00667, "mean_absolute_difference_as_percent_of_the_mean_size": 8.1, "mean_absolute_difference_in_changes_between_members_as_percent_of_their_mean_size": 10.0}, "rev-vdW-DF2 against r²SCAN+rVV10": {"on_each_member's_sign": {"agree": 1, "disagree": 1, "too_close_to_tell": 1}, "on_each_pair's_order": {"agree": 3, "disagree": 0}, "mean_difference": 0.213, "mean_absolute_difference_as_percent_of_the_mean_size": 51.6, "mean_absolute_difference_in_changes_between_members_as_percent_of_their_mean_size": 10.0}, "ωB97M-V against r²SCAN+rVV10": {"on_each_member's_sign": {"agree": 2, "disagree": 1}, "on_each_pair's_order": {"agree": 3, "disagree": 0}, "mean_difference": 0.163, "mean_absolute_difference_as_percent_of_the_mean_size": 39.5, "mean_absolute_difference_in_changes_between_members_as_percent_of_their_mean_size": 6.3}, "RPBE against r²SCAN+rVV10": {"on_each_member's_sign": {"agree": 0, "disagree": 3}, "on_each_pair's_order": {"agree": 3, "disagree": 0}, "mean_difference": 1.5, "mean_absolute_difference_as_percent_of_the_mean_size": 362.1, "mean_absolute_difference_in_changes_between_members_as_percent_of_their_mean_size": 18.7}}}, {"quantity": "the adsorption energy, in eV", "methods_and_checks": ["Plane-wave PAW DFT on slabs in the DFT code, with no zero-point terms. A learned potential proposed the structures, r²SCAN+rVV10 converged them, and any other method is a single point on those. This sort of step missed our check against measurements. Against 4 measured apparent activation energies, of silanes with silica's OH and of water with Al–CH₃, with zero-point terms added, r²SCAN+rVV10 was off by 0.27 eV on average (31% of their mean size), and too low in 2. On the same structures the error was 0.26 eV (30%) in HSE06-D3(BJ), 0.28 eV (33%) in rev-vdW-DF2, 0.48 eV (56%) in RPBE. Of 5 differences over 0.3 eV between those cases, r²SCAN+rVV10 had the right sign in 3, and was off by 0.45 eV (55%) on average. One reference was measured in supercritical CO₂, and one is our slope through two measured rates. No barrier of a metal precursor, or on a nitride, was checked. As a rough test of energies, one molecule's ligand exchanges in r²SCAN+rVV10 released this share of a whole cycle's measured heat, which includes the film's condensation: 72% for Al₂O₃. RPBE has no dispersion term, so can put a state that dispersion binds, as it does a large adsorbed molecule, far too high. The methods' agreement is therefore also counted without it."], "members": [{"member": "Al (monomer)", "r²SCAN+rVV10": -1.72, "HSE06-D3(BJ)": -1.78, "rev-vdW-DF2": -1.49, "RPBE": -0.39, "ωB97M-V": -1.71}, {"member": "Ga", "r²SCAN+rVV10": -1.2, "HSE06-D3(BJ)": -1.24, "rev-vdW-DF2": -0.98, "RPBE": 0.11, "ωB97M-V": -1.2}, {"member": "In", "r²SCAN+rVV10": -1.29, "HSE06-D3(BJ)": -1.35, "rev-vdW-DF2": -1.06, "RPBE": 0.03, "ωB97M-V": -1.3}], "agreement": {"margin": 0.03, "all methods but RPBE": {"on_each_member's_sign": {"agree": 3, "disagree": 0}, "on_each_pair's_order": {"agree": 3, "disagree": 0}}, "all methods": {"on_each_member's_sign": {"agree": 1, "disagree": 1, "too_close_to_tell": 1}, "on_each_pair's_order": {"agree": 3, "disagree": 0}}, "HSE06-D3(BJ) against r²SCAN+rVV10": {"on_each_member's_sign": {"agree": 3, "disagree": 0}, "on_each_pair's_order": {"agree": 3, "disagree": 0}, "mean_difference": -0.0533, "mean_absolute_difference_as_percent_of_the_mean_size": 3.8, "mean_absolute_difference_in_changes_between_members_as_percent_of_their_mean_size": 3.8}, "rev-vdW-DF2 against r²SCAN+rVV10": {"on_each_member's_sign": {"agree": 3, "disagree": 0}, "on_each_pair's_order": {"agree": 3, "disagree": 0}, "mean_difference": 0.227, "mean_absolute_difference_as_percent_of_the_mean_size": 16.2, "mean_absolute_difference_in_changes_between_members_as_percent_of_their_mean_size": 1.9}, "ωB97M-V against r²SCAN+rVV10": {"on_each_member's_sign": {"agree": 3, "disagree": 0}, "on_each_pair's_order": {"agree": 3, "disagree": 0}, "mean_difference": 0.0, "mean_absolute_difference_as_percent_of_the_mean_size": 0.5, "mean_absolute_difference_in_changes_between_members_as_percent_of_their_mean_size": 3.8}, "RPBE against r²SCAN+rVV10": {"on_each_member's_sign": {"agree": 1, "disagree": 1, "too_close_to_tell": 1}, "on_each_pair's_order": {"agree": 3, "disagree": 0}, "mean_difference": 1.32, "mean_absolute_difference_as_percent_of_the_mean_size": 94.1, "mean_absolute_difference_in_changes_between_members_as_percent_of_their_mean_size": 3.8}}}, {"quantity": "the reaction energy, in eV", "methods_and_checks": ["Plane-wave PAW DFT on slabs in the DFT code, with no zero-point terms. A learned potential proposed the structures, r²SCAN+rVV10 converged them, and any other method is a single point on those. This sort of step missed our check against measurements. Against 4 measured apparent activation energies, of silanes with silica's OH and of water with Al–CH₃, with zero-point terms added, r²SCAN+rVV10 was off by 0.27 eV on average (31% of their mean size), and too low in 2. On the same structures the error was 0.26 eV (30%) in HSE06-D3(BJ), 0.28 eV (33%) in rev-vdW-DF2, 0.48 eV (56%) in RPBE. Of 5 differences over 0.3 eV between those cases, r²SCAN+rVV10 had the right sign in 3, and was off by 0.45 eV (55%) on average. One reference was measured in supercritical CO₂, and one is our slope through two measured rates. No barrier of a metal precursor, or on a nitride, was checked. As a rough test of energies, one molecule's ligand exchanges in r²SCAN+rVV10 released this share of a whole cycle's measured heat, which includes the film's condensation: 72% for Al₂O₃. RPBE has no dispersion term, so can put a state that dispersion binds, as it does a large adsorbed molecule, far too high. The methods' agreement is therefore also counted without it."], "members": [{"member": "Al (monomer)", "r²SCAN+rVV10": -2.67, "HSE06-D3(BJ)": -2.74, "rev-vdW-DF2": -2.47, "RPBE": -1.72, "ωB97M-V": -2.63}, {"member": "Ga", "r²SCAN+rVV10": -1.56, "HSE06-D3(BJ)": -1.59, "rev-vdW-DF2": -1.38, "RPBE": -0.62, "ωB97M-V": -1.54}, {"member": "In", "r²SCAN+rVV10": -1.67, "HSE06-D3(BJ)": -1.67, "rev-vdW-DF2": -1.45, "RPBE": -0.7, "ωB97M-V": -1.63}], "agreement": {"margin": 0.03, "all methods but RPBE": {"on_each_member's_sign": {"agree": 3, "disagree": 0}, "on_each_pair's_order": {"agree": 3, "disagree": 0}}, "all methods": {"on_each_member's_sign": {"agree": 3, "disagree": 0}, "on_each_pair's_order": {"agree": 3, "disagree": 0}}, "HSE06-D3(BJ) against r²SCAN+rVV10": {"on_each_member's_sign": {"agree": 3, "disagree": 0}, "on_each_pair's_order": {"agree": 3, "disagree": 0}, "mean_difference": -0.0333, "mean_absolute_difference_as_percent_of_the_mean_size": 1.7, "mean_absolute_difference_in_changes_between_members_as_percent_of_their_mean_size": 6.3}, "rev-vdW-DF2 against r²SCAN+rVV10": {"on_each_member's_sign": {"agree": 3, "disagree": 0}, "on_each_pair's_order": {"agree": 3, "disagree": 0}, "mean_difference": 0.2, "mean_absolute_difference_as_percent_of_the_mean_size": 10.2, "mean_absolute_difference_in_changes_between_members_as_percent_of_their_mean_size": 3.6}, "ωB97M-V against r²SCAN+rVV10": {"on_each_member's_sign": {"agree": 3, "disagree": 0}, "on_each_pair's_order": {"agree": 3, "disagree": 0}, "mean_difference": 0.0333, "mean_absolute_difference_as_percent_of_the_mean_size": 1.7, "mean_absolute_difference_in_changes_between_members_as_percent_of_their_mean_size": 1.8}, "RPBE against r²SCAN+rVV10": {"on_each_member's_sign": {"agree": 3, "disagree": 0}, "on_each_pair's_order": {"agree": 3, "disagree": 0}, "mean_difference": 0.953, "mean_absolute_difference_as_percent_of_the_mean_size": 48.5, "mean_absolute_difference_in_changes_between_members_as_percent_of_their_mean_size": 2.7}}}]}